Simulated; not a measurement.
{"formula": "KNa2Tl3Cl6", "space_group": "C2/m", "property": "relaxed structure and formation energy", "method": {"name": "r²SCAN+rVV10", "program": "our DFT code"}, "notes": ["A learned potential took the relaxation's first steps, and DFT finished it. No distortion of lower symmetry was looked for, except any that an order of spins or orbitals brings, so the crystal may be unstable against one.", "The values with spin–orbit coupling rest on a further run, with no atom moved. All the others leave it out. In our tests on six compounds, our DFT code and VASP differed by 0.01 eV per atom on average in the coupling's effect on the formation energy.", "The hull is built from a list of measured and predicted phases of these elements, in the same method. Most of those were relaxed by a learned potential and then loosely by DFT, which in a few left the potential's cell as it was.", "Without spin–orbit coupling, which lowers free atoms of Tl, Pb, Bi and Po, the cohesive energy is too high.", "A label such as Tl1 counts that element's sites, in the structure's order.", "The formation energy is relative to bcc K, bcc Na, hcp Tl and Cl₂ molecules.", "Our list of phases has no other structure of this formula, so none was compared.", "Without spin–orbit coupling, the gap in r²SCAN+rVV10 of a halide of Tl or Pb is typically about 10% too narrow.", "With spin–orbit coupling a gap in r²SCAN+rVV10 is usually too narrow, so it needn't be nearer the real one than the gap without."], "values": {"formation_energy_eV_per_atom": -1.668, "energy_above_hull_meV_per_atom": 36, "cohesive_energy_eV_per_atom": 3.18, "band_gap_eV": 3.52, "gap_is_direct": false, "least_direct_gap_eV": 3.81, "density_g_per_cm3": 4.49, "volume_Å3_per_atom": 28.06, "magnetic_order": "none", "formation_energy_with_spin_orbit_eV_per_atom": -1.624, "band_gap_with_spin_orbit_eV": 3.34, "least_direct_gap_with_spin_orbit_eV": 3.62, "dimensions_of_bonding": 3, "is_polar": false, "nearest_neighbours_Å": {"Na–Cl": 2.77, "K–Cl": 3.01, "Tl–Cl": 3.03}, "neighbours": {"K": "6 Cl (4 at 3.01 and 2 at 3.12 Å) [KCl₆ octahedron, angles 82 to 98°]", "Na": "6 Cl at 2.77 to 2.90 Å [NaCl₆ octahedron, angles 86 to 95°]", "Tl1": "6 Cl (4 at 3.11 and 2 at 3.23 Å) [TlCl₆ octahedron, angles 79 to 101°]", "Tl2": "6 Cl at 3.03 to 3.34 Å [TlCl₆ octahedron, uneven bonds, angles 81 to 98°]", "Cl1": "2 Na at 2.90 Å, 3 Tl (1 at 3.03 and 2 at 3.25 Å) and 1 K at 3.12 Å", "Cl2": "3 Na (1 at 2.78 and 2 at 2.87 Å) and 3 Tl (2 at 3.16 and 1 at 3.23 Å)", "Cl3": "1 Na at 2.77 Å, 2 K at 3.01 Å and 3 Tl (2 at 3.11 and 1 at 3.34 Å)"}, "lowest_mixture_of_other_formulas": [{"formula": "TlCl", "space_group": "Pm-3m", "share_of_atoms": 0.5, "formation_energy_eV_per_atom": -1.214, "structure_is_from": "the Materials Project"}, {"formula": "NaCl", "space_group": "Fm-3m", "share_of_atoms": 0.333, "formation_energy_eV_per_atom": -2.147, "structure_is_from": "the Materials Project"}, {"formula": "KCl", "space_group": "Fm-3m", "share_of_atoms": 0.167, "formation_energy_eV_per_atom": -2.288, "structure_is_from": "the Materials Project"}], "energy_above_that_mixture_meV_per_atom": 36}, "structure": {"cell": {"a": 18.935, "b": 4.227, "c": 8.748, "beta": 105.85}, "sites": [["K", "2a", 0, 0, 0], ["Na", "4i", 0.3282, 0, 0.6629], ["Tl", "2c", 0, 0, 0.5], ["Tl", "4i", 0.3367, 0, 0.1778], ["Cl", "4i", 0.1712, 0, 0.1093], ["Cl", "4i", 0.1759, 0, 0.5617], ["Cl", "4i", 0.4804, 0, 0.7462]], "relaxed_in": "r²SCAN+rVV10", "before_relaxation": {"source": "a calculated one from the Alexandria database", "space_group": "C2/m", "cell": {"a": 19.26, "b": 4.363, "c": 8.896, "beta": 104.51}, "sites": [["K", "2a", 0, 0, 0], ["Na", "4i", 0.3295, 0, 0.6617], ["Tl", "2c", 0, 0, 0.5], ["Tl", "4i", 0.3334, 0, 0.1743], ["Cl", "4i", 0.1699, 0, 0.11], ["Cl", "4i", 0.1758, 0, 0.565], ["Cl", "4i", 0.4832, 0, 0.7464]]}}, "notes_on_the_results": {"notes": ["Through its 6 Cl, Na shares edges with 4 Na and 6 Tl, and corners with 6 Tl. Through its 6 Cl, Tl1 shares edges with 4 Na and 6 Tl, and corners with 2 Na. Through its 6 Cl, Tl2 shares edges with 4 Na and 6 Tl, and corners with 5 Na. That count leaves out K.", "No moments survive from a start with parallel spins.", "The band gap is indirect, from the zone-boundary point k = (1, 0, −0.5) to the zone-boundary point k = (0.5, 0.5, 0). The least direct gap lies at a point near k = (0.92, 0, 0.1). Here k is in the reciprocal axes of the conventional cell."], "on_the_method": {"known_error": "On compounds with a large volume per atom in our tests, it missed measured formation enthalpies by 0.06 eV per atom and volumes by 1.7% on average. Its competing phases and elements may have used any of our builds. Put on one zero, their energies agreed within 0.13 meV per atom in nine of ten, but about one magnetic run in fifty ended in another state."}}, "run_times": {"relaxation_and_ground_state": ["The learned potential PET-MAD, first guess at the structure, which DFT may not use (12 atoms): 20 s on 4 vCPUs (AMD EPYC).", "Our DFT code, r²SCAN+rVV10 single point, 2 runs (12 atoms): 9 s (24 k-points) and 13 s (36 k-points, spin-polarised) on 4 vCPUs.", "Our DFT code, r²SCAN+rVV10 relaxation, 2 runs (12 atoms): 8 s (135 k-points, 2 steps) and 12 s (36 k-points, 8 steps) on 16 vCPUs (Intel Xeon).", "Our DFT code, r²SCAN+rVV10 single point with band energies, 2 runs (12 atoms, 36 k-points): 8 s (bands at 32 k-points) and 10 s (bands at 66 k-points) on 16 vCPUs (Intel Xeon).", "Our DFT code, r²SCAN+rVV10 single point with band energies (12 atoms, 36 k-points, bands at 11 k-points): 6 s on 4 vCPUs (AMD EPYC).", "Our DFT code, r²SCAN+rVV10+SOC single point with band energies, 2 runs (12 atoms, 24 k-points): 11 s (bands at 12 k-points) and 13 s (with a search for the band edges over many further k-points) on 16 vCPUs (Intel Xeon).", "Together these used 20 vCPU-minutes."]}}